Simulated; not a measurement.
{"formula": "CaAuP", "space_group": "P6_3/mmc", "property": "phonon-limited electrical resistivity", "method": {"name": "An attempt at harmonic phonons and their coupling to the electrons by linear response in PBEsol, with spin–orbit coupling, and then at the Boltzmann equation, whose result our own script scales to the converged plasma energy", "program": "dft"}, "notes": ["The second relaxation has no spin–orbit coupling.", "It's in PBEsol since the DFT code's linear response in r²SCAN doesn't take spin–orbit coupling."], "caution": "Some of these results are doubtful; see the notes after them.", "structure": {"cell": {"a": 4.263, "c": 7.927}, "sites": [["Ca", "2a", 0, 0, 0], ["Au", "2c", "1/3", "2/3", 0.25], ["P", "2d", "1/3", "2/3", 0.75]], "relaxed_in": "r²SCAN", "starting_structure": "a measured one from the Crystallography Open Database"}, "values": {"resistivity_300K_microohm_cm": null}, "ground_state": {"method": "r²SCAN", "program": "dft", "energy_above_hull_meV_per_atom": 0, "magnetic_order": "none"}, "notes_on_the_results": {"notes": ["No value is given. It is a semimetal or a poor metal, with a plasma energy of 1.4 eV in PBEsol, whose few carriers depend too much on the functional and the mesh.", "The run for the linear response has 2.6 times as many states at the Fermi level as the ground state's, so its coupling could be that of another state. Relaxed again, its volume is 2.6% smaller. The run's numbers follow all the same. They may be far off.", "The DFT code relaxed the crystal again in PBEsol, where its volume is 2.6% smaller. Linear response gave its harmonic phonons and their coupling to the electrons, with spin–orbit coupling, on a mesh that stands for a supercell 13 Å wide. The electrons' smearing of 0.4 eV, with which the phonons were calculated, can hide a weak charge-density wave. For the sums over the Fermi surface, the phonons and their coupling were interpolated onto a much denser mesh.", "By the Boltzmann equation, phonons give a perfect crystal 94.6 μΩ cm at 300 K, as the inverse of its mean conductivity. It is 71.5 in the plane of a and b, and 266 along c.", "Carriers, in PBEsol: a plasma energy of 1.40 eV, 0.14 states per eV per atom at the Fermi level, and a root mean square speed of 0.33 × 10⁶ m/s. The plasma energy is a root mean square over directions. It is 1.60 in the plane of a and b, and 0.869 along c.", "Scattering: λ = 0.17, and λ_tr = 0.22 with each collision counted by how much it turns the current. Half of λ_tr comes from phonons under 15.3 meV. The lifetime, by Drude's formula, is 26.5 fs.", "In μΩ cm, the resistivity is 1207 λ_tr over the square of the plasma energy in eV, times 0.96 for how fully 300 K excites the phonons, and times 0.71 for the rest: the current favours the states that scatter least, and the bands change within kT of the Fermi level. With only the temperature and the phonons' excitation changed, as in Ziman's formula, it rises by 0.360% per K at 300 K, and falls to 16 μΩ cm at 77 K, where that formula errs high. Half of the resistivity at 77 K comes from phonons under 14.9 meV.", "The mean free path, weighted by the current, is 18.5 nm. A square wire 8 nm wide along the best of three directions at right angles would have 157 μΩ cm, if its walls scatter every electron diffusely. Wires in other directions may differ: in our two tests on cubic metals, they gave up to 7% more in NiAl, and about twice as much in ReO₃.", "By Drude's formula, the resistivity is scaled from the plasma energy on the Fermi surface's mesh to the converged one. The mean free path isn't scaled, and its change with the mesh isn't given. With an eighth of the points on the mesh for the Fermi surface, the resistivity comes out 28% lower, and changes by up to 28% along single directions, and the wire's differs by 5%. That is usually mostly the coarser mesh's own error, and no error bar. The full mesh's density of states is within 3% of the converged one. The phonons' own mesh wasn't refined. At q = (0.5, 0, 0) and q = (0.5, 0, 0.5) in the reciprocal axes of the cell that is given, where a distortion would double the primitive cell, the phonons are merely interpolated, so an instability there could be missed."], "on_the_method": {"known_error": "In our tests on 16 heavy metals it gave 0.6 to 1.3 times the measured resistivities, and typically 0.85 times. Those runs had passed the checks that this one failed."}}, "run_times": {"this_property": ["PBEsol single point, 3 runs (6 atoms): from 5 s (81 k-points) to 8 s (1,008 k-points) on 4 vCPUs (AMD EPYC), summing to 21 s.", "PBEsol relaxation, 2 runs (6 atoms): 8 s (196 k-points, 5 steps) and 9 s (405 k-points, 3 steps) on 4 vCPUs (AMD EPYC).", "PBEsol+SOC DFPT electron–phonon coupling with its ground state, Boltzmann resistivity and Eliashberg equations (6 atoms, 486 k-points, 18-point q-mesh, 9,216-point fine k- and q-mesh): 63 min on 60 vCPUs (Intel Xeon).", "Together these used 63 vCPU-hours."]}}